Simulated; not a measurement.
{"formula": "HgCd2Te3", "space_group": "Cmc2_1", "property": "point defect", "of": {"defect": "Te on Hg's site"}, "method": {"name": "HSE06 supercell at one k-point, with the atoms held where r²SCAN+rVV10 left them after a search in PBEsol, and corrected for its size", "program": "VASP 6.6.1, with our DFT code for the band gap and the permittivities, and pydefect 0.10.1 for the correction"}, "notes": ["Charges from +4 to −2 were calculated, in a supercell of 48 atoms whose images lie 11.0 Å apart. There, at one mean-value k-point, away from Γ, VASP relaxed 26 defect structures with PBEsol, and then, with r²SCAN+rVV10, the best at each charge that the defect held. A relaxation stops, often at its first step in the second functional, once it is predicted to gain under 4 meV more in the first or 8 meV in the second, and that gain is counted. One that runs out of steps may have up to 50 meV left. The size correction (after Kumagai and Oba) uses a static permittivity of 12.5 to 13.5 by axis.", "Only the nearest neighbours are listed, so longer bonds may be left out.", "The remaining notes are on the crystal's structure and ground state.", "The ground state's two gaps alone don't show whether spin–orbit coupling has inverted the bands.", "Without spin–orbit coupling, a narrow gap in r²SCAN+rVV10 of a compound of Sb, Te, Hg or Tl can be too wide as well as too narrow.", "With spin–orbit coupling a gap in r²SCAN+rVV10 is usually too narrow, unless the bands are inverted, so it needn't be nearer the real one than the gap without."], "caution": "Some of these results are doubtful; see the notes after them.", "structure": {"cell": {"a": 13.802, "b": 7.971, "c": 7.563}, "sites": [["Hg", "4a", 0, 0.1668, 0], ["Cd", "8b", 0.1669, 0.3333, 0.4988], ["Te", "4a", 0, 0.167, 0.374], ["Te", "8b", 0.1669, 0.3338, 0.8723]], "relaxed_in": "r²SCAN+rVV10", "starting_structure": "a calculated one from the Open Quantum Materials Database"}, "values": {"host_band_gap_eV": 1.06, "stable_charges": [2, 1, 0], "transition_levels": [{"charges": "+2/+1", "above_valence_band_eV": 0.09, "below_conduction_band_eV": 0.97}, {"charges": "+1/0", "above_valence_band_eV": 0.25, "below_conduction_band_eV": 0.81}]}, "ground_state": {"method": "r²SCAN+rVV10", "program": "our DFT code", "energy_above_hull_meV_per_atom": 8, "magnetic_order": "none"}, "notes_on_the_results": {"notes": ["VASP then ran HSE06 on five of the defect's structures and on the perfect cell, with the atoms held. Those are the states that were stable in r²SCAN or might become so, and the hybrid hasn't tested any other charge. The valence-band top is the perfect cell's highest level, moved by r²SCAN's step from its k-point to the true top, and the gap of 1.1 eV is HSE06's by our DFT code. These values leave out spin–orbit coupling, which narrows the ground state's gap by 0.25 eV.", "As the Fermi level rises through the gap, the defect's charge goes from +2 to +1, then 0. (+2/+1) lies 0.09 eV above the valence-band top and 0.97 eV below the conduction-band bottom. (+1/0) lies 0.25 eV above the valence-band top and 0.81 eV below the conduction-band bottom. No negative state was found to be stable in the gap (though the crossing (0/−2) lies only 0.13 eV inside the conduction band).", "Counting from the valence-band top, the study from r²SCAN+rVV10's energies, in the same gap, has (+2/+1) at 0.03 eV; (+1/0) at 0.25 eV; (0/−2) at 1.04 eV.", "At a charge of +2, it has 4 Te at 2.93 to 2.97 Å, where Hg had 4 Te at 2.83 Å. At a charge of +1, with one unpaired electron and 83% of the atoms' spin on two Te, it has 4 Te at 2.91 to 3.38 Å, where Hg had 4 Te at 2.83 Å, and lies 0.6 Å off the site. At a charge of 0, it has 3 Te at 2.91 to 2.94 Å, where Hg had 4 Te at 2.83 Å (of which 1 Te is now 3.67 Å away), and lies 1.0 Å off the site.", "That near the valence-band top, and at so high a charge, (+2/+1) may not lie in the gap at all, given the error of the correction for the cell's size.", "The charge +1 is stable by only 0.08 eV, which is within this method's error, so it may not be stable at all.", "Another form of this crystal is 4 meV per atom lower, so this one may be unstable to a distortion that this supercell can't hold."], "on_the_method": {"known_error": "This sort of defect wasn't checked systematically, but donors' levels deeper than 0.1 eV were 0.3 eV from measured ones on average, and anion vacancies' 0.5 eV."}}, "run_times": {"this_property": ["Our DFT code, r²SCAN single point, 2 runs (12 atoms): 16 s (3×3×3 k-mesh) and 32 s (90 k-points) on 4 vCPUs (AMD EPYC).", "Our DFT code, r²SCAN single point with band energies (12 atoms, 60 k-points, bands at 70 k-points): 29 s on 16 vCPUs (AMD EPYC).", "Our DFT code, r²SCAN single point with band energies (12 atoms, 60 k-points, bands at 4 k-points): 26 s on 4 vCPUs (AMD EPYC).", "Our DFT code, HSE06 single point (12 atoms, 36 k-points): 2.9 min on 16 vCPUs (AMD EPYC).", "Our DFT code, r²SCAN single point with band energies (12 atoms, 60 k-points, bands at 4 k-points): 28 s on 4 vCPUs (AMD EPYC).", "Our DFT code, r²SCAN DFPT Γ-point phonons, permittivity and Born charges with their ground state (12 atoms, 90 k-points, further k-points of its own for the field's response): 3.2 min on 16 vCPUs (AMD EPYC).", "pydefect, finite-size charge corrections, 29 runs: 2 to 3 s each on 4 vCPUs, summing to 63 s.", "Its runs, timed or not, include those on the perfect crystal, and the semilocal search for the defect's structures."]}}